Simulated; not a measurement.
{"formula": "KMgH2F", "space_group": "P4/mmm", "property": "Bader charges", "method": {"name": "r²SCAN, with Bader's analysis of the density", "program": "our DFT code", "known_error": "In our tests on over 100 crystals, our DFT code's and VASP's mean charges of an element differed by 0.01 e in the median, and by about 0.3 e at most, in perchlorates, where our DFT code's match a calculation with all the electrons."}, "notes": ["A Bader charge is not an oxidation state: in a salt it's usually smaller, and in an alloy it also counts how the atoms share the space.", "Our own script averages the atoms' charges, and gives any maximum of the density on a bond between two like atoms of a non-metal or metalloid to those atoms.", "The remaining notes are on the crystal's structure and ground state.", "The gap in r²SCAN is typically 20 to 30% too narrow, by our tests."], "structure": {"cell": {"a": 3.961, "c": 4.038}, "sites": [["K", "1a", 0, 0, 0], ["Mg", "1d", 0.5, 0.5, 0.5], ["H", "2e", 0, 0.5, 0.5], ["F", "1c", 0.5, 0.5, 0]], "relaxed_in": "r²SCAN", "starting_structure": "a calculated one, made by putting other elements into a structure from the Materials Project or the Crystallography Open Database and relaxing it with the learned potential PET-OMat"}, "values": {"mean_charges_e": {"K": 0.82, "Mg": 1.71, "H": -0.8, "F": -0.93}, "mean_basin_volumes_Å3": {"K": 18.1, "Mg": 5.4, "H": 12.5, "F": 14.8}}, "ground_state": {"method": "r²SCAN", "program": "our DFT code", "energy_above_hull_meV_per_atom": 19, "magnetic_order": "none"}, "run_times": {"this_property": ["Our DFT code, r²SCAN single point with Bader charges (5 atoms, 588 k-points): 4 s on 4 vCPUs (Intel Xeon)."]}}